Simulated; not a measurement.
{"formula": "La4CoGe", "space_group": "C2/c", "property": "Bader charges", "method": {"name": "r²SCAN, with Bader's analysis of the density", "program": "our DFT code", "known_error": "In our tests on over 100 crystals, our DFT code's and VASP's mean charges of an element differed by 0.01 e in the median, and by about 0.3 e at most, in perchlorates, where our DFT code's match a calculation with all the electrons."}, "notes": ["Sites are numbered by element in the order of the structure's list, and are given only where an element's atoms differ by 0.05 e or more.", "A Bader charge is not an oxidation state: in a salt it's usually smaller, and in an alloy it also counts how the atoms share the space.", "Our own script averages the atoms' charges, and gives any maximum of the density on a bond between two like atoms of a non-metal or metalloid to those atoms.", "The remaining notes are on the crystal's structure and ground state.", "r²SCAN puts the magnetic metals Cr, Fe and Co too low in energy beside many of their compounds, so one that has been made can seem unstable, most of all where that element is among its competing phases.", "r²SCAN can give a metal moments that are too large, or that the real one lacks, and can choose the wrong order."], "caution": "Some of these results are doubtful; see the notes after them.", "values": {"mean_charges_e": null}, "structure": {"cell": {"a": 9.047, "b": 14.326, "c": 6.501, "beta": 122.83}, "sites": [["La", "8f", 0.1205, 0.1889, 0.0845], ["La", "8f", 0.2303, 0.4419, 0.3169], ["Co", "4e", 0, 0.0123, 0.25], ["Ge", "4e", 0, 0.6238, 0.25]], "relaxed_in": "r²SCAN", "starting_structure": "a calculated one from the Alexandria database"}, "ground_state": {"method": "r²SCAN", "program": "our DFT code", "energy_above_hull_meV_per_atom": 80, "magnetic_order": "ferromagnetic"}, "notes_on_the_results": {"notes": ["A run for this analysis departs from the ground state's: a moment differs by 0.79 μB. So one of the two isn't converged, or they are in different states. For that reason its figures, which follow, don't count as the crystal's values.", "Bader charges, in e, as each element's mean: La +0.82, Co −1.42 and Ge −1.87.", "Where an element's atoms differ, their charges by site are: La1 +0.79 and La2 +0.86.", "The atoms' regions have mean volumes, in Å³, of: La 29.8, Co 22.6 and Ge 35.3."]}, "run_times": {"this_property": ["Our DFT code, r²SCAN single point with Bader charges (12 atoms, 288 k-points, spin-polarised): 2.2 min on 16 vCPUs (AMD EPYC)."]}}